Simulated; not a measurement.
{"formula": "Fe6NiGe", "space_group": "C2/m", "property": "Bader charges", "method": {"name": "r²SCAN, with Bader's analysis of the density", "program": "our DFT code", "known_error": "In our tests on over 100 crystals, our DFT code's and VASP's mean charges of an element differed by 0.01 e in the median, and by about 0.3 e at most, in perchlorates, where our DFT code's match a calculation with all the electrons."}, "notes": ["Sites are numbered by element in the order of the structure's list, and are given only where an element's atoms differ by 0.05 e or more.", "A Bader charge is not an oxidation state: in a salt it's usually smaller, and in an alloy it also counts how the atoms share the space.", "Our own script averages the atoms' charges, and gives any maximum of the density on a bond between two like atoms of a non-metal or metalloid to those atoms.", "Electrons between the atoms, as in an electride, count as an atom's unless the density has a maximum there.", "The remaining notes are on the crystal's structure and ground state.", "r²SCAN puts the magnetic metals Cr, Fe and Co too low in energy beside many of their compounds, so one that has been made can seem unstable, most of all where that element is among its competing phases.", "r²SCAN can give a metal moments that are too large, or that the real one lacks, and can choose the wrong order."], "caution": "The crystal's structure or ground state is in some doubt; see the notes after the results.", "structure": {"cell": {"a": 7.172, "b": 3.968, "c": 7.224, "beta": 112.27}, "sites": [["Fe", "4i", 0.1237, 0, 0.3685], ["Fe", "4i", 0.2468, 0, 0.7457], ["Fe", "4i", 0.3745, 0, 0.1194], ["Ni", "2a", 0, 0, 0], ["Ge", "2d", 0, 0.5, 0.5]], "relaxed_in": "r²SCAN", "starting_structure": "a calculated one from the Alexandria database"}, "values": {"mean_charges_e": {"Fe": 0.13, "Ni": -0.39, "Ge": -0.41}, "charges_of_unlike_sites_e": {"Fe1": 0.13, "Fe2": 0.05, "Fe3": 0.22}, "mean_basin_volumes_Å3": {"Fe": 11.4, "Ni": 12.4, "Ge": 14.6}}, "ground_state": {"method": "r²SCAN", "program": "our DFT code", "energy_above_hull_meV_per_atom": 68, "magnetic_order": "ferromagnetic"}, "notes_on_the_results": {"notes": ["The remaining notes are on the crystal's structure and ground state.", "Started from a learned potential's guess instead, DFT relaxes the crystal into another form, with space group C2/m and 11.87 Å³ per atom, which is 19 meV per atom lower, and which the energy above the hull doesn't count."]}, "run_times": {"this_property": ["Our DFT code, r²SCAN single point with Bader charges (8 atoms, 980 k-points, spin-polarised): 74 s on 16 vCPUs (Intel Xeon)."]}}